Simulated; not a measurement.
{"formula": "Sr2Au4Ge3Sb", "space_group": "P-4m2", "property": "Mössbauer parameters", "of": {"nucleus": "197Au"}, "method": {"name": "r²SCAN", "program": "dft", "known_error": "Those of linear gold(I) were 11 to 38% too small, and those of square-planar gold(III) up to 1.9 mm/s off, most of all where the measured one is near zero."}, "notes": ["Spin–orbit coupling is left out, which can move the gradients at and beside Au and Sb. In our tests it moved some heavy elements' by next to nothing, and Bi's in Bi₂Se₃ by over half.", "The line was fitted to shifts from −1.47 to +2.45 mm/s, so one outside that range may be further off."], "caution": "Some of these results are doubtful; see the notes after them.", "values": {"sites": {"Au1": {"isomer_shift_mm_per_s": null, "quadrupole_splitting_mm_per_s": -0.49, "Vzz_1e21_V_per_m2": -4.63, "asymmetry": 0, "Vzz_axis": "along c"}, "Au2": {"isomer_shift_mm_per_s": null, "quadrupole_splitting_mm_per_s": -0.51, "Vzz_1e21_V_per_m2": -4.78, "asymmetry": 0, "Vzz_axis": "along c"}, "Au3": {"isomer_shift_mm_per_s": null, "quadrupole_splitting_mm_per_s": -1.13, "Vzz_1e21_V_per_m2": -10.4, "asymmetry": 0.35, "Vzz_axis": "along c (towards a neighbouring Ge)"}}}, "structure": {"cell": {"a": 4.55, "c": 10.917}, "sites": [["Sr", "2g", 0, 0.5, 0.2371], ["Au", "1a", 0, 0, 0], ["Au", "1b", 0.5, 0.5, 0], ["Au", "2g", 0, 0.5, 0.6468], ["Ge", "1c", 0.5, 0.5, 0.5], ["Ge", "2g", 0, 0.5, 0.8763], ["Sb", "1d", 0, 0, 0.5]], "relaxed_in": "r²SCAN", "starting_structure": "a calculated one from the Alexandria database"}, "ground_state": {"method": "r²SCAN", "program": "dft", "energy_above_hull_meV_per_atom": 67, "magnetic_order": "none"}, "notes_on_the_results": {"notes": ["The parameters are for atoms at rest. Velocities are for the γ ray of 77.3 keV. The splitting has the sign of eQVzz, for the ground level's tabulated quadrupole moment Q of +547 mb (Stone, IAEA, INDC(NDS)-0833, 2021). A site's number counts its element's sites in the structure's order.", "At Au1 the isomer shift comes out as +2.41 mm/s.", "At Au1, a coarser mesh of k-points changes the quadrupole splitting by 0.05 mm/s.", "At Au2 the isomer shift comes out as +2.40 mm/s.", "At Au3 the isomer shift comes out as +3.43 mm/s.", "By Löwdin's projections in the DFT code, Au1's d orbitals hold 9.61 electrons, and dxy + dx²−y² − (dxz + dyz)/2 − dz² is +0.02, with z along the axis of Vzz; Au2's d orbitals hold 9.61 electrons, and dxy + dx²−y² − (dxz + dyz)/2 − dz² is +0.01, with z along the axis of Vzz; Au3's d orbitals hold 9.60 electrons, and dxy + dx²−y² − (dxz + dyz)/2 − dz² is +0.03, with z along the axis of Vzz. These counts move charge from anions to cations, so they compare only between sites with like neighbours, and to about 0.03 electron. A positive imbalance makes Vzz more positive, but uneven p orbitals, which aren't counted, often outweigh it.", "The isomer shift is against a source in Pt, from the density at the nucleus by a straight line that is fitted to the measured shifts of 12 sites. It misses those by nearly a fifth of their range, so the shift isn't given as a value."]}, "run_times": {"this_property": ["r²SCAN single point with electric field gradients (10 atoms, 1,690 k-points): 3.5 min on 4 vCPUs (Intel Xeon).", "r²SCAN single point with electric field gradients on a coarser k-mesh as a check (10 atoms, 784 k-points): 72 s on 4 vCPUs (Intel Xeon).", "r²SCAN single point (10 atoms, 384 k-points): 42 s on 4 vCPUs (AMD EPYC).", "Together these used 21 vCPU-minutes."]}}